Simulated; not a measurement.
{"formula": "Y2Ni3P", "space_group": "Fmmm", "property": "optical response and colour of a metal", "method": {"name": "r²SCAN", "program": "dft", "known_error": "In our tests on 21 metals, its reflectance near 633 nm missed the measured one by 4 percentage points in the median, but by 19 to 28 in copper, TiN and AuAl₂, and in an earlier test by 38 in VN."}, "notes": ["The spectrum is that of independent particles, without local fields or spin–orbit coupling. The free electrons' damping isn't calculated, but taken as 0.1 eV. The transitions between bands are smeared by 0.1 eV, and their lifetimes, which would smooth peaks and dips, are left out.", "A reflectance is a flat surface's at normal incidence, and the colour is that of its mirror reflection in daylight. They and ε are means over polarisations. The film is free-standing and has that mean ε, and the sunlight is AM1.5G. The sphere is far smaller than the wavelength, and a value for a range is a mean over photon energy.", "The lowest plasmon is taken as the first energy at which ε₁ rises through zero with an ε₂ under 2, or under 5 if that zero is sharp. The strongest peak of energy loss can lie far higher. Over 8 eV ε₁ often grazes zero, so the plasmon can be many eV wide, and another zero could have counted. Its energy hasn't been tested against measurement."], "structure": {"cell": {"a": 7.585, "b": 7.904, "c": 13.586}, "sites": [["Y", "8f", 0.25, 0.25, 0.25], ["Y", "8g", 0.2396, 0, 0], ["Ni", "8i", 0, 0, 0.1712], ["Ni", "16m", 0, 0.2425, 0.4141], ["P", "8i", 0, 0, 0.3336]], "relaxed_in": "r²SCAN", "starting_structure": "a guess, made by putting other elements into a known structure and scaling its cell"}, "values": {"unscreened_plasma_energy_of_free_electrons_eV": 2.36, "least_unscreened_plasma_energy_over_polarisations_eV": 2.14, "polarisation_of_plasmon_and_onset": "along c", "lowest_plasmon_eV": 14.79, "interband_onset_eV": null, "reflectance_percent": {"450 nm": 57, "550 nm": 62, "633 nm": 64, "650 nm": 64}, "permittivity_at_633_nm": {"ε1": -9.3, "ε2": 21}, "interband_ε2": {"0.5 eV": 95, "0.75 eV": 56, "1 eV": 49, "1.25 eV": 36, "1.5 eV": 31, "2 eV": 20, "3 eV": 8.5, "5 eV": 6.7}, "plasmonic_quality_−ε1/ε2_at_633_nm": 0.44, "colour_CIELAB": {"L*": 83, "a*": 0, "b*": 4, "C*": 4}, "sunlight_absorbed_by_an_opaque_piece_percent": 37, "daylight_through_a_10_nm_film_percent": 26, "width_of_hyperbolic_range_eV": 0.0, "absorption_of_a_small_sphere_in_water_um2_per_um3": {"400 to 700 nm": 20, "700 to 1350 nm": 4.1}, "mean_interband_ε2_from_800_to_2500_nm": 50}, "ground_state": {"method": "r²SCAN", "program": "dft", "energy_above_hull_meV_per_atom": 94, "magnetic_order": "none"}, "notes_on_the_results": {"notes": ["The free electrons' plasma energy is 2.36 eV (2.5 along a, 2.1 along b and 2.5 along c). The plasmon is given for light polarised along c, where the crystal conducts best. That polarisation's ε₁ first rises through zero at 0.21 eV, but with an ε₂ of 187 that is too damped to count as a plasmon. The lowest zero that is sharp, or has little loss, is the plasmon at 14.79 eV.", "Up to 8 eV, the mean ε₂ of the transitions between bands has a local peak of 6.7 at 5.0 eV. For light polarised along c, the ε₂ of the transitions between bands is already over 1 at 0.3 eV, the lowest energy that is looked at, so no onset is given. A clear window, in which it stays under 1 just above the plasmon, is looked for only where the plasmon lies under 5 eV.", "At 633 nm, by axis, ε is −3.7 + 19i along a, −13 + 20i along b and −11 + 23i along c. Depending on the polarisation, it reflects 57% along a, 68% along b and 66% along c, a contrast of 11 points.", "Between 0.5 and 5 eV, a small sphere of it in water absorbs with its most prominent peak at 3.89 eV, where its cross-section for each volume is 65 μm² per μm³ and ε is −2.0 + 5.3i for the polarisation that absorbs most. The sphere's plasmon needs ε₁ near −3.5 and a small ε₂.", "From 0.49 eV to 1.68 eV, ε₁ is negative for one polarisation and positive for another, and that is the widest of several such stretches. But to count as hyperbolic it has to be larger in size than ε₂ in both, and no such range is 0.05 eV wide. Within that stretch it comes nearest at 0.64 eV, where ε is 22 + 26i along a, −29 + 89i along b and −15 + 101i along c."]}, "run_times": {"this_property": ["r²SCAN single point with independent-particle optics (12 atoms, 288 k-points, 144-point k-mesh for the optics, 193 bands, k·p interpolation between the k-points): 4.5 min on 4 vCPUs (Intel Xeon)."]}}